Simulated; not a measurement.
{"fragment": "Al(acac)(CH3)", "formula": "AlC6H10O2", "abbreviations": {"acac": "acetylacetonate, C5H7O2"}, "face": "Mo(111)", "about": "Part of a network of reactions for the thermal atomic layer deposition of Mo on itself. The slab was cut from the crystal at rev-vdW-DF2's lattice (a = 3.149 Å), and is 9.7 Å thick, with its lowest 50% of atoms held. In rev-vdW-DF2 its surface energy is 8% above that of the lowest face that was tried, (110). In rev-vdW-DF2's tests of this slab with Cl, CO and an adatom, a finer k-mesh than the energies' moved an energy of adsorption by up to 0.03 eV (1.5%), a wider cell (where the site was the same) by 0.010 eV (0.6%), and more held layers by 0.06 eV (3.7%), where the percentages are of those energies' mean size.", "method": "Plane-wave PAW DFT. rev-vdW-DF2 made the structures and vibrations, from starts that learned potentials proposed, and r²SCAN+rVV10, optB88-vdW and RPBE are single points on those structures. optB88-vdW is close kin to rev-vdW-DF2, so their agreement shows little, and RPBE has no dispersion, so it binds large fragments too weakly. A star marks what is adsorbed. Each fragment is alone in its cell on a clean face, where a film that grows is crowded and rough. Energies are electronic, with no zero-point energy unless they say so. The slab is Mo84, with its lowest 42 atoms held, in a cell of 1.20 nm² by 27.5 Å, with a dipole correction. Its k-mesh is 2×2 shifted for structures and 3×3 shifted for energies, which are extrapolated from a Gaussian smearing of 0.2 eV. Each energy had a search for lower electronic states. rev-vdW-DF2's also tested for a magnet, and the other methods have spin only where it found one. Free molecules and solids were relaxed in rev-vdW-DF2 too, in cells and meshes of their own, and each method has one cutoff for them and the slab. Atoms count as bonded within 1.22 times the sum of their covalent radii plus 0.1 Å, and hollows of different stacking aren't told apart. Wavenumbers are with the slab held still, so by the reduced mass the stretch of a bond to one of its atoms is too low, by up to about half where that atom is much the lighter.", "search": "The learned potential PET-MAD relaxed 112 starts, which were made by docking it at random sites. It then tried 96 changes to the lowest. Another learned potential relaxed 144 more starts. DFT relaxed 2 of the proposed structures.", "known_errors": ["Against 9 binding energies of H, O and small molecules on Ru, Rh and Ir, derived from measurements, the mean absolute error was 0.33 eV (29% of the mean size) in rev-vdW-DF2, 0.49 (43%) in r²SCAN+rVV10, 0.33 (29%) in optB88-vdW and 0.29 (25%) in RPBE. In rev-vdW-DF2, all of them were too strong. RPBE's error is mostly that of NH₃ and two alkanes, which it binds too weakly or not at all. In rev-vdW-DF2, 7 differences between them of over 0.2 eV (0.61 on average) were 25% off, and 100% had the right sign. So rev-vdW-DF2 missed our pass mark (0.2 eV and 25%, with differences under 50% off and 85% right in sign). Trends between faces are barely tested. No measured case had a halogen, a precursor or a large ligand, or was on Mo or a compound.", "In all 26 whole reactions that were checked against tabulated enthalpies (of metal halides, carbonyls and RuO₄), all four methods put the way from the gaseous precursor to the film too far uphill, by a mean 1.6 to 1.9 eV a molecule (47% to 57% of the mean size). Their spread doesn't show this error, and how it's shared among the steps is unknown.", "A random 75 early fragments were searched again, about three times as hard and from another seed. In rev-vdW-DF2 that found a state over 0.1 eV lower (3% of a mean formation energy) in 6 of them, by at most 0.8 eV. The larger ones among them had had about 50 to 65 starts on PET-MAD, where later ones have 112."], "first_starts_that_became_something_else_on_PET-MAD": {"Al(acac)* + CH3*": 8, "AlH(CH3C(O)CC(CH3)O)(CH3)*": 3, "Al(CH3C(O)CC(CH3)O)(CH3)* + H*": 1, "Al(cyclo[C(CH3)(O)C(CH3)(O)CH])(CH3)*": 1}, "formation_energy_eV": {"reaction": "Al(solid) + 6 CH4(g) + 2 H2O(g) → Al(acac)(CH3)* + 9 H2(g)", "rev-vdW-DF2": 0.88, "r²SCAN+rVV10": 1.08, "optB88-vdW": 0.72, "RPBE": 3.86, "range": "3.14 eV, 192% of their mean size (0.36 eV without RPBE)", "signs": "agree"}, "in_rev-vdW-DF2": {"bonded": "Al to 6 Mo; C to 1 Mo (×2); C to 2 Mo (×2); O to 1 Mo (×2)", "bonds_to_the_slab_Å": {"Al1–Mo(s)": [2.63, 2.73, 2.92, 2.96, 3.08, 3.15], "C2–Mo(s)": [2.33], "C10–Mo(s)": [2.36, 2.43], "O11–Mo(s)": [2.17], "C12–Mo(s)": [2.47, 2.56], "C14–Mo(s)": [2.19], "O19–Mo(s)": [2.27]}, "own_bonds_Å": {"Al1–C2": 2.12, "C6–C10": 1.52, "Al1–O11": 1.86, "C10–O11": 1.43, "C10–C12": 1.49, "C12–C14": 1.44, "C14–C15": 1.5, "Al1–O19": 1.86, "C14–O19": 1.38}, "bader_charge_e": -0.79, "bader_charges_e": {"Al1": 1.9, "C2": -0.71, "C6": 0.03, "C10": 0.18, "O11": -1.24, "C12": -0.21, "C14": 0.37, "C15": 0.04, "O19": -1.26}, "work_function_eV": {"clean": 4.27, "with_it": 3.76}, "d_band_centre_of_the_bonded_atoms_when_clean_eV": -0.17, "largest_move_of_a_slab_atom_Å": 0.18, "wavenumbers_cm-1": "83 104 108 122 133 170 187 188 213 223 245 248 269 279 324 340 364 392 412 458 494 566 571 595 614 659 749 804 865 922 982 1004 1012 1055 1134 1174 1180 1254 1348 1352 1359 1376 1380 1389 1409 1413 1431 2846 2876 2903 2924 2926 2943 2953 2978 2984 3026", "structure_Å": "Al1 0.00 0.00 1.20; C2 -0.81 1.59 2.34; H3 -0.94 0.83 3.13; H4 -1.81 2.07 2.26; H5 -0.07 2.32 2.72; C6 -0.42 -3.89 2.50; H7 -1.49 -4.08 2.31; H8 -0.28 -3.69 3.58; H9 0.12 -4.81 2.23; C10 0.08 -2.70 1.68; O11 -0.71 -1.54 1.97; C12 1.55 -2.52 1.75; H13 2.10 -3.45 1.97; C14 2.24 -1.37 2.26; C15 3.37 -1.42 3.24; H16 3.96 -2.33 3.10; H17 4.03 -0.55 3.13; H18 2.97 -1.42 4.27; O19 1.62 -0.14 2.10; Mo(s) 0.04 -0.26 -1.51; Mo(s) 1.71 1.69 -0.72; Mo(s) -2.50 0.22 -0.70; Mo(s) -0.86 2.22 0.10; Mo(s) 2.60 -0.81 0.16; Mo(s) -1.63 -2.22 0.13; Mo(s) 0.86 -2.68 -0.61"}, "run_times": ["a search for a fragment's poses with the learned potential PET-MAD (103 atoms): 902 s on 16 vCPUs (AMD EPYC).", "relaxations with a learned potential, and not DFT (103 atoms): 31 s on one shared H100.", "rev-vdW-DF2 relaxation of a slab, 3 runs (84 to 103 atoms): 71 to 786 s each on 16 vCPUs (Intel Xeon).", "rev-vdW-DF2 single point on a slab, with a search for lower electronic states, 3 runs (84 to 103 atoms): 73 to 763 s each on 16 vCPUs (AMD EPYC, Intel Xeon).", "r²SCAN+rVV10 single point on a slab, with a search for lower electronic states, 2 runs (84 to 103 atoms): 220 to 769 s each on 16 vCPUs (AMD EPYC, Intel Xeon).", "optB88-vdW single point on a slab, with a search for lower electronic states, 2 runs (84 to 103 atoms): 70 to 110 s each on 16 vCPUs (AMD EPYC).", "RPBE single point on a slab, with a search for lower electronic states, 2 runs (84 to 103 atoms): 80 to 159 s each on 16 vCPUs (AMD EPYC, Intel Xeon).", "rev-vdW-DF2 force constants of an adsorbate by finite differences in the DFT code, 4 runs (103 atoms): 724 to 1,720 s each on 16 vCPUs (AMD EPYC, Intel Xeon)."]}